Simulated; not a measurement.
{"formula": "Ti2PdAu2", "space_group": "Cmcm", "property": "magnetic moments under pressure", "method": {"name": "r²SCAN, from cells of slightly less and more volume with the shape and atoms relaxed, at 0 K", "program": "dft", "known_error": "In our tests of r²SCAN on three strongly magnetic metals, the net moment's fall with pressure was within 12% of the measured one in two of them, but three times too small in YFe₂, and in 29 crystals whose d ln m/d ln V was 1 or more, another meta-GGA found no magnetic order in half, and typically differed by a factor of two in the rest."}, "notes": ["The values leave out spin–orbit coupling.", "The remaining notes are on the crystal's structure and ground state.", "r²SCAN can give a metal moments that are too large, or that the real one lacks, and can choose the wrong order."], "structure": {"cell": {"a": 14.396, "b": 4.85, "c": 4.704}, "sites": [["Ti", "8g", 0.0985, 0.2036, 0.25], ["Pd", "4c", 0, 0.686, 0.25], ["Au", "8g", 0.1948, 0.7009, 0.25]], "relaxed_in": "r²SCAN", "starting_structure": "a calculated one, made by putting other elements into a structure from the Materials Project or the Crystallography Open Database and relaxing it with the learned potential PET-OMat"}, "values": {"log_moment_slope_with_log_volume": 0.76, "hydrostatic_bulk_modulus_GPa": 157}, "ground_state": {"method": "r²SCAN", "program": "dft", "energy_above_hull_meV_per_atom": 67, "magnetic_order": "antiferromagnetic"}, "notes_on_the_results": {"notes": ["With 2% less and more volume (steps of 0.02 in ln V), and the shape and atoms relaxed, in the same magnetic order, the pressure changes by +3.30 and −2.97 GPa, which is a bulk modulus of 157 GPa. Each 1% of volume changes a by 0.32%, b by 0.32% and c by 0.36%.", "The integral of the spin density's size, which is 0.42 μB per atom, changes by −1.44% when squeezed and by +1.59% when stretched, so d ln m/d ln V is 0.76."]}, "run_times": {"this_property": ["r²SCAN relaxation in a fixed cell, 8 runs (20 atoms, 270 k-points, spin-polarised): from 44 s to 90 s (both of those: 2 steps) on 16 vCPUs, summing to 9.1 min."]}}